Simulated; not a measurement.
{"formula": "NaMgSb", "space_group": "P4/nmm", "property": "Seebeck coefficient against doping and temperature", "of": {"carriers": "holes"}, "method": {"name": "Boltzmann equation at a constant relaxation time, on HSE06's bands with spin–orbit coupling, as our own script fitted them to its levels and r²SCAN's", "program": "The DFT code and BoltzTraP2 26.3.1", "known_error": "In our only tests with gaps over 1 eV in r²SCAN, on three oxides and TiCoSb, whose gaps reach 2.2 eV, it fell short of all 14 measured coefficients, typically by a third."}, "notes": ["BoltzTraP2 interpolated the bands from 297 k-points that symmetry leaves distinct, and misses further points near the edges by about 1 meV.", "Each mass is that of one parabolic band with as many holes and the same conductivity or Seebeck coefficient.", "The values without an axis are for grains of all orientations side by side.", "While one sign of carrier conducts, the coefficient depends on how the relaxation time changes with energy, and not on its length. The second set of values has scattering in proportion to the density of states, which in doped crystals missed measurements by more, nearly always falling short, and sometimes had the wrong sign.", "Doping only moves the Fermi level in the static crystal's bands, which is crude at 10²¹ per cm³. Phonon drag and polarons are left out, and whether the crystal can be so doped or so heated isn't calculated.", "The remaining notes are on the crystal's structure and ground state.", "The gap in r²SCAN+rVV10 is typically 20 to 30% too narrow, by our tests.", "With spin–orbit coupling a gap in r²SCAN+rVV10 is usually too narrow, so it needn't be nearer the real one than the gap without."], "structure": {"origin_choice": 2, "cell": {"a": 4.624, "c": 7.598}, "sites": [["Na", "2c", 0.25, 0.25, 0.3586], ["Mg", "2a", 0.75, 0.25, 0], ["Sb", "2c", 0.25, 0.25, 0.7736]], "relaxed_in": "r²SCAN+rVV10", "starting_structure": "a measured one from the Crystallography Open Database"}, "values": {"net_doping_per_cm3": [1e+18, 1e+19, 1e+20, 1e+21], "seebeck_coefficient_microvolt_per_K": {"300 K": [419, 242, 143, 55], "600 K": [604, 410, 239, 100], "900 K": [685, 489, 299, 132]}, "seebeck_coefficient_with_scattering_by_density_of_states_microvolt_per_K": {"300 K": [309, 127, 27, 24], "600 K": [450, 257, 104, 58], "900 K": [546, 351, 176, 84]}, "seebeck_coefficient_by_axis_microvolt_per_K": {"a": {"300 K": [416, 240, 143, 58], "600 K": [605, 411, 241, 105], "900 K": [689, 493, 303, 136]}, "c": {"300 K": [443, 264, 146, 28], "600 K": [597, 401, 220, 55], "900 K": [651, 457, 263, 83]}}, "conductivity_over_relaxation_time_1e18_per_ohm_m_s": {"300 K": [0.062, 0.57, 4.4, 37], "600 K": [0.045, 0.44, 4.1, 36], "900 K": [0.04, 0.39, 3.8, 34]}, "conductivity_over_relaxation_time_by_axis_1e18_per_ohm_m_s": {"a": {"300 K": [0.083, 0.76, 5.8, 50], "600 K": [0.06, 0.59, 5.5, 49], "900 K": [0.053, 0.53, 5.2, 48]}, "c": {"300 K": [0.019, 0.18, 1.6, 11], "600 K": [0.015, 0.15, 1.4, 9.3], "900 K": [0.012, 0.12, 1.2, 8.0]}}, "undoped_seebeck_coefficient_microvolt_per_K": {"900 K": -190}, "undoped_seebeck_coefficient_with_scattering_by_density_of_states_microvolt_per_K": {"900 K": -180}, "undoped_seebeck_coefficient_by_axis_microvolt_per_K": {"a": {"900 K": -72}, "c": {"900 K": -608}}, "undoped_conductivity_over_relaxation_time_1e18_per_ohm_m_s": {"900 K": 0.0019}, "undoped_conductivity_over_relaxation_time_by_axis_1e18_per_ohm_m_s": {"a": {"900 K": 0.0023}, "c": {"900 K": 0.0013}}, "undoped_carriers_of_each_sign_per_cm3": {"900 K": 1.9e+16}, "fermi_level_below_the_valence_band_top_eV": {"300 K": [-0.05, 0.01, 0.1, 0.27], "600 K": [-0.2, -0.08, 0.06, 0.26], "900 K": [-0.37, -0.19, -0.01, 0.24]}, "conductivity_mass_in_electron_masses": {"300 K": [0.46, 0.5, 0.64, 0.77], "600 K": [0.63, 0.63, 0.68, 0.79], "900 K": [0.71, 0.71, 0.73, 0.82]}, "seebeck_mass_in_electron_masses": {"300 K": [0.56, 0.64, 1.2, 1.9], "600 K": [1.2, 1.2, 1.4, 1.8], "900 K": [1.5, 1.5, 1.6, 1.7]}, "highest_power_factor_over_relaxation_time_1e10_W_per_m_K2_s": {"300 K": 12, "600 K": 37, "900 K": 61}, "doping_at_that_power_factor_per_cm3": {"300 K": 3e+20, "600 K": 7e+20, "900 K": 8e+20}, "seebeck_coefficient_at_that_power_factor_microvolt_per_K": {"300 K": 93, "600 K": 121, "900 K": 148}, "with_a_coefficient_of_at_least_100_microvolt_per_K": {"highest_power_factor_over_relaxation_time_1e10_W_per_m_K2_s": {"300 K": 12}, "doping_at_that_power_factor_per_cm3": {"300 K": 3e+20}, "seebeck_coefficient_at_that_power_factor_microvolt_per_K": {"300 K": 100}}, "gap_of_these_bands_eV": 1.37}, "ground_state": {"method": "r²SCAN+rVV10", "program": "dft", "energy_above_hull_meV_per_atom": 0, "magnetic_order": "none"}, "notes_on_the_results": {"notes": ["The bands are r²SCAN's, corrected by a fit to HSE06's own levels at 58 k-points. Near the edges the fit misses a point that is left out of it by about 1 meV, on average.", "The bands have a gap of 1.37 eV, against a gap of 1.30 eV in r²SCAN with spin–orbit coupling.", "Within 0.3 eV of their top, the valence bands have maxima at Γ (one valley) and at Γ (one valley, 0.23 eV lower).", "The undoped values hang on the gap, and the coefficient above all on the assumption that electrons and holes have the same relaxation time. At 900 K they hold only for a perfect crystal, since a real one's defects can outnumber so few carriers. At 300 and 600 K the gap is too wide for the sums to give them.", "The highest power factor is sought among the dopings of 10¹⁷ to 10²¹ per cm³ that give the coefficient the carriers' own sign, and leave the Fermi level within 0.5 eV of the gap. At 300 K its coefficient is under 100 μV/K in size, so the carriers' own conduction of heat would leave a poor thermoelectric."]}, "run_times": {"this_property": ["r²SCAN single point, 2 runs (6 atoms): 4 s (75 k-points) and 7 s (256 k-points) on 4 vCPUs (AMD EPYC).", "r²SCAN single point with band energies, 4 runs (6 atoms, 75 k-points): from 5 s (bands at 23 k-points) to 7 s (bands at 33 k-points) on 4 vCPUs (AMD EPYC), summing to 24 s.", "r²SCAN+SOC single point with band energies, 3 runs (6 atoms, 75 k-points): from 7 s (bands at 39 k-points) to 21 s (bands at 154 k-points) on 16 vCPUs (Intel Xeon), summing to 45 s.", "r²SCAN+SOC single point with band energies, 2 runs (6 atoms, 75 k-points): 10 s (bands at 10 k-points) and 14 s (bands at 15 k-points) on 4 vCPUs (Intel Xeon).", "Gaussian-process model of a hybrid's correction to the bands, 3 runs: 1 to 2 s each on 4 vCPUs (AMD EPYC), summing to 4 s.", "HSE06+SOC single point with band energies, 2 runs (6 atoms, 32 k-points, light settings): 76 s (bands at 20 k-points) and 1.8 min (bands at 28 k-points) on 16 vCPUs (Intel Xeon).", "BoltzTraP2, band interpolation and Boltzmann transport (6 atoms, 7 bands, 297 irreducible k-points): 9 s on 4 vCPUs (AMD EPYC).", "BoltzTraP2, band interpolation and search for valleys (6 atoms, 7 bands, 297 irreducible k-points): 8 s on 4 vCPUs (AMD EPYC).", "Together these used 66 vCPU-minutes."]}}